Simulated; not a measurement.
{"formula": "Ga2VMoO6", "space_group": "C2/c", "property": "magnetic ordering temperature, exchange couplings and magnons", "method": {"name": "r²SCAN+U (U = 1 eV on V and 2.7 eV on Mo) fit to collinear orders' energies, with a classical Monte Carlo", "program": "The DFT code and UppASD 6.0.2", "known_error": "On oxides and fluorides with a U it was mostly too low, and came within a quarter of the measured ordering temperature for 7 of 9 in our first test but only 1 of 11 in a second, where it gave 0.1 to 2 times the measured one, and it was far too high for a ferromagnetic iodide."}, "notes": ["These values belong to the calculated collinear order, which may well not be the real one, and another order would have others.", "The couplings are from the energies of collinear orders, with the relaxed crystal held. 25 runs were made, in cells of up to 40 atoms. The k-meshes have 18 to 36 points. The order's distortion, which is averaged out of the structure, is left out of these runs too. It lowers the calculated order, so the model can understate that order's stability and its ordering temperature.", "The Curie–Weiss temperature is much rougher than an ordering temperature, and can have the wrong sign where couplings compete.", "A coupling's neighbours are the number of such pairs that an atom of its first site has, on average.", "With a U the couplings and magnons may still be too strong. Classical spins order too low, which can hide that in the temperature.", "The remaining notes are on the crystal's structure and ground state.", "The gap in r²SCAN+U may be too narrow, but a U on Mo or W can also open a gap in a crystal that is really a metal.", "r²SCAN+U can choose the wrong magnetic order, or give one to a crystal that really has none."], "caution": "Some of these results are doubtful; see the notes after them.", "values": {"neel_temperature_K": null, "mean_field_temperature_K": null, "curie_weiss_temperature_K": -0.43, "model_keeps_the_order": null, "magnon_bandwidth_meV": null, "mean_spins_with_what_they_induce_μB": {"V": 2.0, "Mo": 3.0}, "chief_couplings": [{"pair": "V–Mo", "distance_Å": 3.14, "neighbours": 2, "spins": "half opposed", "J_meV": 0.67}, {"pair": "V–Mo", "distance_Å": 3.2, "neighbours": 1, "spins": "opposed", "J_meV": -0.96}, {"pair": "V–Mo", "distance_Å": 5.56, "neighbours": 2, "spins": "half opposed", "J_meV": 0.04}, {"pair": "V–Mo", "distance_Å": 5.68, "neighbours": 1, "spins": "parallel", "J_meV": 0.66}, {"pair": "V–Mo", "distance_Å": 5.87, "neighbours": 2, "spins": "parallel", "J_meV": 0.08}, {"pair": "V–V", "distance_Å": 3.28, "neighbours": 2, "spins": "half opposed", "J_meV": 0.95}, {"pair": "Mo–Mo", "distance_Å": 5.06, "neighbours": 2, "spins": "half opposed", "J_meV": -0.58}, {"pair": "Mo–Mo", "distance_Å": 5.06, "neighbours": 2, "spins": "opposed", "J_meV": -0.23}, {"pair": "Mo–Mo", "distance_Å": 5.43, "neighbours": 2, "spins": "half opposed", "J_meV": -0.1}, {"pair": "Mo–Mo", "distance_Å": 5.55, "neighbours": 2, "spins": "opposed", "J_meV": -0.46}]}, "structure": {"cell": {"a": 10.838, "b": 8.887, "c": 5.553, "beta": 112.55}, "sites": [["Ga", "8f", 0.2086, 0.0864, 0.1925], ["V", "4e", 0, 0.4018, 0.25], ["Mo", "4e", 0, 0.7623, 0.25], ["O", "8f", 0.1074, 0.2574, 0.1627], ["O", "8f", 0.1066, 0.4184, 0.6642], ["O", "8f", 0.1497, 0.0679, 0.8332]], "relaxed_in": "r²SCAN+U (U = 1 eV on V and 2.7 eV on Mo)", "starting_structure": "a calculated one from the Alexandria database"}, "ground_state": {"method": "r²SCAN+U", "program": "dft", "energy_above_hull_meV_per_atom": 92, "magnetic_order": "antiferromagnetic", "kind_of_order_is_decided_in_this_method": false}, "notes_on_the_results": {"notes": ["They are fitted to E = −Σ J e·e over pairs of unit vectors, so a positive J favours parallel spins. There are 16 couplings, out to 7.0 Å, which take in those of longer bonds. Of the couplings, 6 are too small to tell from none, and taken as none. The fit has no separate term for one bond within that reach, at 7.01 Å, so its coupling is either missing or taken in by others. The fit misses the energies by 0.06 meV per spin, where those energies span 3.6 meV per spin. So large a misfit could hide weak couplings that matter, so the results are rough.", "All of one atom's couplings add up to: V +1.79, Mo +3.16 meV. In such a sum each counts as positive where it favours this order. In the model, parallel spins lie 0.80 meV per spin above this order, with the structure held.", "Cooled in UppASD, the model ends in a spiral or canted state, 0.03 meV per spin below this order. That gain is 2.1% of the cooled state's energy. In that state the V–Mo pairs at 3.20 Å that are opposed in this order have a mean cosine of −0.72, and the V–V pairs at 3.28 Å that are opposed in this order have a mean cosine of −0.18. The gain is under twice what the fit misses its own energies by, so it doesn't show which state is really lower.", "In a classical Monte Carlo (UppASD) the cooled state orders at 4.8 K, against 10 K in mean field. Since that state isn't the collinear order that was calculated, neither of its temperatures is given as a value.", "With the same couplings, quantum spins that all had one S would have mean-field and Curie–Weiss temperatures (S + 1)/S times as large as these classical ones. But the model's moments differ in size, and if the real spins do too, no such factor holds.", "The remaining notes are on the crystal's structure and ground state.", "In its magnetic order, a distortion strains the crystal by up to 0.4% and shifts atoms by up to 0.03 Å, which is averaged out in the structure that is given."]}, "run_times": {"this_property": ["r²SCAN+U single point, 20 runs (40 atoms, spin-polarised): from 16 s to 47 s (both of those: 24 k-points) on 16 vCPUs (AMD EPYC), summing to 7.7 min.", "r²SCAN+U single point, 5 runs (20 atoms, 36 k-points, spin-polarised): 30 to 48 s each on 4 vCPUs (AMD EPYC), summing to 3.3 min.", "UppASD, classical Heisenberg Monte Carlo temperature scan with the model's ground state (8 spins and 52 couplings per cell, supercells of some thousands of spins): 46 s on 16 vCPUs (AMD EPYC).", "Together these used 2.5 vCPU-hours."]}}